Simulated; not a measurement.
{"formula": "Y3Pd2", "space_group": "P4/mbm", "property": "plasma frequency and Fermi velocity", "method": {"name": "r²SCAN", "program": "The DFT code and BoltzTraP2 26.3.1", "known_error": "In our tests on 28 metals, its plasma frequencies missed the measured ones by 13% in the median and were mostly too high, most of all in the magnets Fe and FeSn, at 1.7 and 2.6 times the measured."}, "notes": ["BoltzTraP2 interpolated the bands from 236 irreducible k-points. The sums over the Fermi surface are at 300 K, without spin–orbit coupling. The plasma frequency is Drude's, unscreened. All electrons are taken to have one mean free path λ, which isn't calculated. Correlations that make electrons heavier are left out."], "values": {"plasma_frequency_eV": 2.04, "rms_fermi_velocity_1e5_m_per_s": 2.47, "resistivity_times_mean_free_path_1e-16_ohm_m2": 32.3, "lowest_plasma_frequency_eV": 1.61, "highest_plasma_frequency_eV": 2.71, "resistivity_times_mean_free_path_along_best_axis_1e-16_ohm_m2": 19.3, "resistivity_times_mean_free_path_along_worst_axis_1e-16_ohm_m2": 48.7}, "structure": {"cell": {"a": 7.746, "c": 4.017}, "sites": [["Y", "2a", 0, 0, 0], ["Y", "4h", 0.1631, 0.6631, 0.5], ["Pd", "4g", 0.3669, 0.8669, 0]], "relaxed_in": "r²SCAN", "starting_structure": "a calculated one from the Open Quantum Materials Database"}, "ground_state": {"method": "r²SCAN", "program": "dft", "energy_above_hull_meV_per_atom": 23, "magnetic_order": "none"}, "notes_on_the_results": {"notes": ["The plasma frequency is 1.61 eV in the ab plane and 2.71 along c, with a root mean square of 2.04. On their own k-mesh, these sums have 0.63 states per eV and atom at the Fermi level.", "The resistivity times λ is 48.7 × 10⁻¹⁶ Ω m² in the ab plane and 19.3 along c, with a harmonic mean of 32.3.", "The remaining notes are on the crystal's structure and ground state.", "Another structure of this formula, one from the Materials Project in space group R-3, lies 10 meV per atom below the crystal."]}, "run_times": {"this_property": ["r²SCAN single point with band energies (10 atoms, 180 k-points, bands at 42 k-points): 18 s on 4 vCPUs (AMD EPYC).", "r²SCAN single point with band energies, 4 runs (10 atoms, 180 k-points): from 9 s (bands at 96 k-points) to 16 s (bands at 320 k-points) on 16 vCPUs (AMD EPYC), summing to 53 s.", "BoltzTraP2, band interpolation and Boltzmann transport, 3 runs (10 atoms, 9 bands): from 3 s (42 irreducible k-points) to 3 s (236 irreducible k-points) on 4 vCPUs (Intel Xeon), summing to 9 s.", "Together these used 16 vCPU-minutes."]}}